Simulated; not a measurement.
{"formula": "Sc4FeIn3", "space_group": "P4/mmm", "property": "altermagnetism and spin splitting", "method": {"name": "r²SCAN", "program": "dft", "known_error": "Its classing of a given order agreed with a second analysis for all 137 antiferromagnets in our tests, so it is as sure as the calculated order and structure."}, "notes": ["The remaining notes are on the crystal's structure and ground state.", "r²SCAN puts the magnetic metals Cr, Fe and Co too low in energy beside many of their compounds, so one that has been made can seem unstable, most of all where that element is among its competing phases.", "r²SCAN can give a metal moments that are too large, or that the real one lacks, and can choose the wrong order."], "values": {"is_altermagnet": false, "largest_spin_moment_within_a_sphere_μB": 2.31}, "structure": {"cell": {"a": 3.276, "c": 15.566}, "sites": [["Sc", "2g", 0, 0, 0.0977], ["Sc", "2g", 0, 0, 0.3654], ["Fe", "1c", 0.5, 0.5, 0], ["In", "1d", 0.5, 0.5, 0.5], ["In", "2h", 0.5, 0.5, 0.2321]], "relaxed_in": "r²SCAN", "starting_structure": "a calculated one from the Alexandria database"}, "ground_state": {"method": "r²SCAN", "program": "dft", "energy_above_hull_meV_per_atom": 42, "magnetic_order": "antiferromagnetic"}, "notes_on_the_results": {"notes": ["In the calculated order, spins are parallel out to 14.65 Å, and opposed in all of the Fe–Fe pairs at 15.57 Å and in all at 15.91 Å. The real crystal's pattern can be another.", "It isn't an altermagnet, since a translation takes one spin's atoms to the other's, which makes the two spins' bands the same at every k-point. None of the orders that were searched is one."]}}